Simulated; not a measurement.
{"formula": "NbNiRuIr", "space_group": "Pmmm", "property": "optical response and colour of a metal", "method": {"name": "r²SCAN", "program": "dft", "known_error": "In our tests on 21 metals, its reflectance near 633 nm missed the measured one by 4 percentage points in the median, but by 19 to 28 in copper, TiN and AuAl₂, and in an earlier test by 38 in VN."}, "notes": ["The spectrum is that of independent particles, without local fields or spin–orbit coupling. The free electrons' damping isn't calculated, but taken as 0.1 eV. The transitions between bands are smeared by 0.1 eV, and their lifetimes, which would smooth peaks and dips, are left out.", "A reflectance is a flat surface's at normal incidence, and the colour is that of its mirror reflection in daylight. They and ε are means over polarisations. The film is free-standing and has that mean ε, and the sunlight is AM1.5G. The sphere is far smaller than the wavelength, and a value for a range is a mean over photon energy. The dip is the lowest clear local minimum from 390 to 750 nm, and its place is only rough.", "The lowest plasmon is taken as the first energy at which ε₁ rises through zero with an ε₂ under 2, or under 5 if that zero is sharp. The strongest peak of energy loss can lie far higher. Over 8 eV ε₁ often grazes zero, so the plasmon can be many eV wide, and another zero could have counted. Its energy hasn't been tested against measurement."], "values": {"unscreened_plasma_energy_of_free_electrons_eV": 5.43, "least_unscreened_plasma_energy_over_polarisations_eV": 4.73, "polarisation_of_plasmon_and_onset": "along c", "lowest_plasmon_eV": 13.95, "interband_onset_eV": null, "reflectance_percent": {"450 nm": 67, "550 nm": 67, "633 nm": 64, "650 nm": 64}, "permittivity_at_633_nm": {"ε1": 12, "ε2": 48}, "dip_in_reflectance": {"wavelength_nm": 400, "reflectance_percent": 63}, "interband_ε2": {"0.5 eV": 45, "0.75 eV": 37, "1 eV": 40, "1.25 eV": 36, "1.5 eV": 45, "2 eV": 49, "3 eV": 28, "5 eV": 9.6}, "colour_CIELAB": {"L*": 85, "a*": -1, "b*": 0, "C*": 1}, "sunlight_absorbed_by_an_opaque_piece_percent": 35, "daylight_through_a_10_nm_film_percent": 7, "width_of_hyperbolic_range_eV": 0.0, "absorption_of_a_small_sphere_in_water_um2_per_um3": {"400 to 700 nm": 6.7, "700 to 1350 nm": 2.8}, "mean_interband_ε2_from_800_to_2500_nm": 39}, "structure": {"cell": {"a": 3.695, "b": 3.826, "c": 3.917}, "sites": [["Nb", "1a", 0, 0, 0], ["Ni", "1g", 0, 0.5, 0.5], ["Ru", "1f", 0.5, 0.5, 0], ["Ir", "1d", 0.5, 0, 0.5]], "relaxed_in": "r²SCAN", "starting_structure": "a calculated one from the Alexandria database"}, "ground_state": {"method": "r²SCAN", "program": "dft", "energy_above_hull_meV_per_atom": 7, "magnetic_order": "none"}, "notes_on_the_results": {"notes": ["The free electrons' plasma energy is 5.43 eV (4.7 along a, 5.4 along b and 6.1 along c). The plasmon is given for light polarised along c, where the crystal conducts best. That polarisation's ε₁ first rises through zero at 1.11 eV, but with an ε₂ of 34 that is too damped to count as a plasmon. The lowest zero that is sharp, or has little loss, is the plasmon at 13.95 eV.", "Up to 8 eV, the mean ε₂ of the transitions between bands has a local peak of 50 at 2.1 eV. For light polarised along c, the ε₂ of the transitions between bands is already over 1 at 0.3 eV, the lowest energy that is looked at, so no onset is given. A clear window, in which it stays under 1 just above the plasmon, is looked for only where the plasmon lies under 5 eV.", "At 633 nm, depending on the polarisation, it reflects 67% along a, 64% along b and 61% along c, a contrast of 6 points.", "The absorption of a small sphere of it in water has no strong, clear peak between 0.5 and 5 eV, but rises to 35 μm² per μm³ by 5 eV. The sphere's plasmon needs ε₁ near −3.5 and a small ε₂.", "From 0.67 eV to 1.10 eV, ε₁ is negative for one polarisation and positive for another, and that is the widest of several such stretches. But to count as hyperbolic it has to be larger in size than ε₂ in both, and no such range is 0.05 eV wide. Within that stretch it comes nearest at 0.78 eV, where ε is 17 + 34i along a, 4.0 + 51i along b and −23 + 45i along c."]}, "run_times": {"this_property": ["r²SCAN single point with independent-particle optics (4 atoms, 1,024 k-points, 38 empty bands): 7.0 min on 4 vCPUs (Intel Xeon)."]}}